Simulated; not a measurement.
{"material": "amorphous Ge₁₈Se₈₂", "nominal_atomic_percent": {"Ge": 18.0, "Se": 82.0}, "how_its_cells_were_made": "A learned potential (a NEP) cooled 6 melts of about 100 atoms (starting temperature 1200 K) at 0.7 K/ps, under 0.3 GPa, and another, PET-MAD, annealed them. VASP, in r²SCAN+rVV10 without spin, then relaxed each glass's atoms and volume at 0 K. The melts were cooled under a load, which was chosen to bring six trial glasses near their measured densities. So fast a quench leaves more disorder than a real glass has, and the composition may really crystallise or unmix.", "cells": 6, "density": {"method": "The volume that VASP's r²SCAN+rVV10 gave after the learned potential's quench.", "known_error": "It was about 4% under the measured density in 32 chalcogenide glasses and films.", "g_per_cm3": 4.2}, "thermal_conductivity": {"method": "Calculated by the harmonic theory of Allen and Feldman, in r²SCAN+rVV10 without spin, by our plane-wave PAW DFT code. That relaxed each cell's atoms again at its volume, to 0.003 eV/Å, and found its force constants by perturbation theory, at 300 eV and Γ. They were interpolated to 4×4×4 wavevectors, with the long-ranged forces of the Born charges. A mode's diffusivity sums its couplings to the others by the heat flux, and we gave that sum's delta function a Gaussian's standard deviation of 0.37 to 0.38 meV, which is four spacings of the lower half of the modes. The modes have Bose–Einstein statistics, and the structure is frozen at every temperature. Anharmonicity, the long free paths of sound waves, any electrons' heat and a film's interfaces are left out.", "known_error": "It usually reads low, and it failed its check on changes. For about 35 chalcogenide glasses and films at room temperature, it gave a median of about 0.75 of the measured value, and 0.6 to 1.15 for eight in ten. Most bulk selenides read about 0.7, as did Ge₂Sb₂Te₅, the best-measured film, while one laboratory's films and two Te-rich glasses mostly read high. It followed the changes among bulk Ge–Ga–Se glasses, but among like tellurides it did worse than assuming none. Other temperatures are unchecked, and many such glasses soften or crystallise below 600 K.", "numerical_tests": "In tests on about ten chalcogenide cells, another k-point moved the value at 300 K by up to 4%, and the recommended 500 eV by about 1% at most. Leaving out the Born charges' forces lowered it by 2 to 6%. VASP's force constants, with our own sum, gave 7% more in one cell. Twice the atoms moved GeSe₂'s by −1 ± 3%.", "at_300_k_w_per_m_k": 0.132, "its_standard_error_over_the_cells": 0.003, "by_cell_at_300_k_w_per_m_k": {"1": 0.132, "2": 0.136, "3": 0.13, "4": 0.129, "5": 0.143, "6": 0.124}, "thermal_diffusivity_at_300_k_mm2_per_s": 0.104, "by_temperature_w_per_m_k": {"100 K": 0.12, "150 K": 0.127, "200 K": 0.13, "250 K": 0.132, "300 K": 0.132, "400 K": 0.133, "500 K": 0.134, "600 K": 0.134}}, "minimum_thermal_conductivity": {"method": "Cahill and Pohl's formula, for comparison, with the speeds of sound from Voigt's averages of VASP's r²SCAN+rVV10 elastic constants. For those a learned potential proposed how the ions follow a strain.", "known_error": "It reads high. For about 35 chalcogenides, the value at 300 K was a median 1.3 times the measured one, and 1.1 to 2.1 for eight in ten. Such cells' Young's moduli average about 14% under the measured ones, so the speeds are probably a little low.", "longitudinal_and_transverse_speeds_km_per_s": [2.06, 1.11], "at_300_k_w_per_m_k": 0.24, "at_high_temperature_w_per_m_k": 0.24}, "thermodynamics": {"method": "Our harmonic sums over the same r²SCAN+rVV10 modes of our DFT code, at constant volume.", "known_error": "They weren't checked against measurements. They leave out anharmonicity, expansion, the glass transition and the configurational entropy.", "heat_capacity_j_per_g_k": {"100 K": 0.221, "150 K": 0.264, "200 K": 0.285, "250 K": 0.297, "300 K": 0.303, "400 K": 0.311, "500 K": 0.314, "600 K": 0.316}, "vibrational_entropy_at_300_k_j_per_k_and_mole_of_atoms": 41.8, "zero_point_energy_mev_per_atom": 26.9}, "vibrations": {"method": "Our sums over the same harmonic r²SCAN+rVV10 modes and Allen–Feldman diffusivities of our DFT code, with the cells pooled. A participation ratio is 1 where all atoms share a mode's energy equally.", "known_error": "They weren't checked against measurements. In four cells of various glasses, VASP's wavenumbers agreed within about 5 cm⁻¹ (root mean square). So small a cell describes the lowest band poorly, and overstates a localised mode's participation ratio.", "columns": ["per cent of the modes", "their mean diffusivity in mm²/s", "per cent of the conductivity at 300 K", "their mean participation ratio at Γ", "per cent of the infrared intensity at Γ, by the Born charges of every cell"], "by_wavenumber_per_cm": {"0 to 20": [3.5, 0.383, 13.5, 0.44, 0.2], "20 to 40": [9.7, 0.257, 25.3, 0.47, 1.0], "40 to 60": [10.5, 0.191, 20.3, 0.45, 1.5], "60 to 80": [10.3, 0.141, 14.7, 0.44, 1.9], "80 to 100": [9.9, 0.101, 10.1, 0.42, 3.3], "100 to 120": [8.6, 0.069, 6.0, 0.36, 3.5], "120 to 140": [6.7, 0.044, 2.9, 0.26, 2.0], "140 to 160": [1.4, 0.013, 0.2, 0.13, 0.4], "160 to 180": [0.5, 0.004, 0.0, 0.07, 0.8], "180 to 200": [4.6, 0.01, 0.4, 0.11, 2.0], "200 to 220": [2.7, 0.008, 0.2, 0.07, 2.7], "220 to 240": [4.2, 0.008, 0.3, 0.08, 7.3], "240 to 260": [8.0, 0.025, 1.8, 0.16, 29.1], "260 to 280": [10.1, 0.029, 2.6, 0.19, 22.4], "280 to 300": [6.0, 0.023, 1.2, 0.13, 13.5], "300 to 320": [3.0, 0.019, 0.5, 0.1, 7.8], "320 to 340": [0.2, 0.002, 0.0, 0.04, 0.6]}}, "dielectric_response": {"method": "Perturbation theory in r²SCAN+rVV10 by our DFT code, on one shifted k-point, with the ions' part from the harmonic modes at Γ. One soft mode can dominate that part in a cell, so these are medians over every cell.", "known_error": "These weren't checked against measurements, and defect levels in a quenched cell's gap can inflate them. In 99 chalcogenide cells the electronic constant was a median 6% above that of a method in VASP, and the static one 9%.", "electronic_dielectric_constant": 6.72, "static_dielectric_constant": 8.47, "mean_born_charges_e": {"Ge": 2.37, "Se": -0.52}}, "run_times": ["r²SCAN+rVV10 relaxation, perturbation theory with a field and Allen–Feldman sums in our DFT code, 6 runs (100 atoms): 965 to 1,295 s each on 16 vCPUs (AMD EPYC)."]}